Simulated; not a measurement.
{"formula": "Y2InPb3", "space_group": "Cmmm", "property": "orbital make-up of the electronic states", "method": {"name": "r²SCAN, with Löwdin's projections of the states", "program": "our DFT code", "known_error": "In our tests on 61 crystals, our DFT code and VASP agreed within 0.05 eV on a centre and 1 point on a share nine times in ten, but another choice of orbitals often changes a share by 10 to 60% of itself, and typically moves a centre by 0.1 eV, or by 0.3 for an early metal's d and 0.7 for a metal's p."}, "notes": ["Our DFT code projects the states on free atoms' orbitals, made orthogonal by Löwdin's method, and our own script averages over energy, so counts and shares are approximate.", "A shell's centre is the mean energy of the middle 80% of its filled states, over all its element's atoms, and its marks are the means around their 10% and 90% points. Its count includes its share of the bonds, so a formally empty shell has one too.", "Energies are from the Fermi level, and states are counted down to −17 eV. A shell may have gaps between its marks, so its centre is a mean and needn't be a level. Weight in a distant band can pull a mark far out, and the centre too.", "Densities of states are of both spins, and are converged to about 5%, except beside narrow peaks and in dips. Those at the Fermi level are averaged over about 0.1 eV, so beside a steep edge they take in its tail.", "The rest of the states lies in shells that aren't named, such as most elements' outer s, or in no orbital, as between the atoms. Most metals' empty p shells aren't projected on, so their neighbours' counts and shares take in part of that weight.", "The d shell of Y is wide enough to take in part of the neighbours' states, so its weight in the filled states and at the Fermi level can be too high.", "These states are calculated without spin–orbit coupling, which would split In 5p and Pb 6p."], "values": {"filled_shells": {"Y 4d": {"electrons_per_atom": 2.1, "centre_eV": -2.06, "lower_mark_eV": -7.3, "upper_mark_eV": -0.4}, "In 5s": {"electrons_per_atom": 1.3, "centre_eV": -5.24, "lower_mark_eV": -8.2, "upper_mark_eV": -1.7}, "In 5p": {"electrons_per_atom": 1.9, "centre_eV": -3.08, "lower_mark_eV": -9.4, "upper_mark_eV": -0.5}, "Pb 6s": {"electrons_per_atom": 1.6, "centre_eV": -8.67, "lower_mark_eV": -10.3, "upper_mark_eV": -4.3}, "Pb 6p": {"electrons_per_atom": 2.6, "centre_eV": -2.47, "lower_mark_eV": -6.3, "upper_mark_eV": -0.7}}, "states_at_the_fermi_level_per_eV_per_atom": 0.45, "mean_states_per_eV_per_atom_in_ranges_from_the_fermi_level": {"−1.5 to 0 eV": 0.55, "−0.3 to 0 eV": 0.46, "0 to 0.3 eV": 0.55, "0 to 1.5 eV": 0.46}, "shares_at_the_fermi_level_percent": {"Y 4d": 40, "Pb 6p": 34, "In 5p": 14, "Pb 6s": 5, "In 5s": 2, "the rest": 4}, "states_at_the_fermi_level_per_eV_per_atom_of_its_element": {"Y 4d": 0.53, "In 5s": 0.053, "In 5p": 0.39, "Pb 6s": 0.046, "Pb 6p": 0.31}}, "structure": {"cell": {"a": 4.518, "b": 15.781, "c": 4.636}, "sites": [["Y", "4i", 0, 0.3517, 0], ["In", "2c", 0.5, 0, 0.5], ["Pb", "2a", 0, 0, 0], ["Pb", "4j", 0, 0.1759, 0.5]], "relaxed_in": "r²SCAN", "starting_structure": "a calculated one from the Alexandria database"}, "ground_state": {"method": "r²SCAN", "program": "our DFT code", "energy_above_hull_meV_per_atom": 10, "magnetic_order": "none"}, "notes_on_the_results": {"notes": ["Within 1.5 eV of the Fermi level the density of states, per eV and atom and averaged over about 0.1 eV, is highest (0.64) at −1.25 eV. Within 1.5 eV of the Fermi level it is lowest (0.36) at +0.50 eV."]}, "run_times": {"this_property": ["Our DFT code, r²SCAN single point with density of states (6 atoms, 8×8×8 k-mesh, 3,150-point k-mesh for the density of states): 56 s on 16 vCPUs (Intel Xeon)."]}}